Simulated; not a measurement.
{"formula": "C18H15CrNO3", "space_group": "P-1", "property": "point defect", "of": {"defect": "Cl on O's site", "site": ["O", "2i", 0.4058, 0.0954, 0.0324]}, "method": {"name": "r²SCAN+rVV10 supercell at one k-point, searched from several starting structures in PBEsol, relaxed in VASP, given its energies by single points in our DFT code, corrected for its size, and set against HSE06's band edges", "program": "VASP 6.6.1 for the supercells' structures, with our DFT code for their energies, our DFT code for the band edges and the permittivity, and pydefect 0.10.1 for the correction", "known_error": "Twenty donors' levels were 0.15 eV from measured ones on average, but the seven deeper than 0.1 eV were 0.4 off and the worst 1.4; formation energies were 0.5 eV off for Schottky and Frenkel pairs, nearly all in halides, and a like calculation of neutral oxygen vacancies was 0.8 eV off. All those tests but the oxygen vacancies' had VASP's energies for the supercells, and not our DFT code's. The cells weren't relaxed again in our DFT code, which would usually change the energies only slightly. A capture's relaxation and emission peak are more sensitive to that."}, "notes": ["Only the nearest neighbours are listed, so longer bonds may be left out. In such a compound of Cr, HSE06's gap may be too wide as well as too narrow, and the levels' depths err with it. The edges' error also passes into the formation energies of charged states, and of those with a shallow or localised carrier.", "The remaining notes are on the crystal's structure and ground state.", "In a crystal of molecules, the gap in r²SCAN+rVV10 was typically 35 to 45% narrower than by G₀W₀ in our tests."], "caution": "Some of these results are doubtful; see the notes after them.", "values": {"host_band_gap_eV": 3.98, "stable_charges": [1, 0, -1], "transition_levels": [{"charges": "+1/0", "above_valence_band_eV": 1.53, "below_conduction_band_eV": 2.45}, {"charges": "0/-1", "above_valence_band_eV": 3.4, "below_conduction_band_eV": 0.57}], "formation_energy_with_fermi_level_at_valence_band_top_eV": {"+1": 2.35, "0": 3.88, "-1": 7.29}, "formation_energy_with_fermi_level_in_mid_gap_eV": 3.88, "growth_for_these_energies": {"chemical_potentials_from_elements_at_0_K_eV": {"Cl": -2.44, "O": -2.6}, "in_equilibrium_with": ["the phases into which the crystal would decompose, in its place", "elemental C", "solid CH₄ from the Materials Project", "solid CrO(OH) from the Materials Project", "solid NH₃·H₂O", "solid Cr(OH)₃ (structure by analogy)", "solid NH₄Cl from the Materials Project"]}, "unpaired_electrons": {"+1": 0, "0": 1, "-1": 0}, "capture_of_a_carrier": {"charge_before": 1, "captures": "electron", "zero_phonon_line_eV": 2.45, "relaxation_energy_eV": 0.81, "mean_phonon_energy_meV": 75, "huang_rhys_factor": 10.7, "classical_barrier_to_nonradiative_capture_eV": 0.84, "emission_peak_if_radiative_eV": 1.64, "emission_width_at_300_K_eV": 0.61}}, "structure": {"cell": {"a": 7.853, "b": 10.054, "c": 10.762, "alpha": 92.39, "beta": 110.73, "gamma": 107.06}, "sites": [["N", "2i", 0.0404, 0.3791, 0.2054], ["H", "2i", 0.0699, 0.9368, 0.4097], ["H", "2i", 0.0721, 0.1541, 1.0163], ["H", "2i", 0.1019, 0.6754, 0.0205], ["H", "2i", 0.0969, 0.0255, 0.8231], ["H", "2i", 0.117, 0.8557, 0.6132], ["H", "2i", 0.1569, 0.3247, 0.576], ["H", "2i", 0.1826, 0.8096, 0.8476], ["H", "2i", 0.2481, 0.7647, 0.449], ["H", "2i", 0.2201, 0.5085, 0.0619], ["H", "2i", 0.2597, 0.559, 0.7944], ["H", "2i", 0.2844, 0.3914, 0.8501], ["H", "2i", 0.35, 0.5381, 0.519], ["H", "2i", 0.4333, 0.6547, 0.3543], ["H", "2i", 0.4261, 0.6616, 0.1187], ["H", "2i", 0.4201, 0.3746, 0.2122], ["Cr", "2i", 0.292, 0.9383, 0.2351], ["C", "2i", 0.0058, 0.1729, 0.9147], ["C", "2i", 0.0201, 0.1004, 0.8066], ["C", "2i", 0.0285, 0.7603, 0.6321], ["C", "2i", 0.0636, 0.7353, 0.7633], ["C", "2i", 0.0733, 0.8768, 0.3253], ["C", "2i", 0.0955, 0.7295, 0.1069], ["C", "2i", 0.1221, 0.3393, 0.4718], ["C", "2i", 0.1744, 0.7801, 0.3476], ["C", "2i", 0.1859, 0.4744, 0.3056], ["C", "2i", 0.1878, 0.7059, 0.238], ["C", "2i", 0.2308, 0.4587, 0.4404], ["C", "2i", 0.3004, 0.6036, 0.2661], ["C", "2i", 0.359, 0.0306, 0.1084], ["C", "2i", 0.3459, 0.4902, 0.82], ["C", "2i", 0.3534, 0.5651, 0.1482], ["C", "2i", 0.3786, 0.1107, 0.3365], ["C", "2i", 0.468, 0.075, 0.6944], ["C", "2i", 0.4789, 0.4748, 0.1829], ["O", "2i", 0.3164, 0.0875, 0.6493], ["O", "2i", 0.4058, 0.0954, 0.0324], ["O", "2i", 0.434, 0.2221, 0.4]], "relaxed_in": "r²SCAN+rVV10", "starting_structure": "a measured one from the Crystallography Open Database"}, "ground_state": {"method": "r²SCAN+rVV10", "program": "our DFT code", "energy_above_hull_meV_per_atom": 273, "magnetic_order": "none"}, "notes_on_the_results": {"notes": ["Charges from +1 to −1 were calculated, in a supercell of 152 atoms whose images lie 10.8 Å apart. There, at one mean-value k-point, away from Γ, VASP relaxed twelve defect structures with PBEsol, and then, with r²SCAN+rVV10, the best at each charge that the defect held. A relaxation stops, often at its first step in the second functional, once it is predicted to gain under 4 meV more in the first or 8 meV in the second, and that gain is counted. One that runs out of steps may have up to 50 meV left. The size correction (after Kumagai and Oba) uses a static permittivity of 3.2 to 3.6 by axis. Of three sites it is on the one that is lowest at a charge of +1, by 0.16 and 0.18 eV in PBEsol. Its other charges were started only there, and on another site its levels may differ.", "Aligned by the mean electrostatic potential, HSE06's valence-band top lies 0.41 eV below r²SCAN+rVV10's, and its conduction-band bottom 0.43 eV above r²SCAN+rVV10's, whose gap is 3.14 eV with the supercell's settings. Unless it is said below, a deep level stays put while those edges move, so its depth changes by that edge's shift.", "The formation energies and levels are from single points in our DFT code with r²SCAN+rVV10, at the same k-point, on the structures that VASP relaxed: the perfect cell's and the defect's at charges of +1, 0 and −1. The elements' energies are our DFT code's too, as the chemical potentials are. The structures, the spins, the orbitals that decide which states count and the relaxation that follows a capture are VASP's. So are r²SCAN's own gap and band edges above.", "At a charge of +1, it has 1 C at 1.61 Å, where O had 1 C at 1.16 Å, and lies 0.5 Å off the site. At a charge of 0, with one unpaired electron and 79% of the atoms' spin on one C and one Cr, it has 1 C at 1.69 Å, where O had 1 C at 1.16 Å, and lies 0.6 Å off the site. At a charge of −1, it has 1 C at 1.89 Å, where O had 1 C at 1.16 Å, and lies 0.6 Å off the site.", "By these energies the crystal can't form from H₂, N₂ and O₂ at 1000 K and 1 bar (−0.71 eV for H, −1.03 eV for N and −1.10 eV for O), so, of the growths that its competing phases allow, the one that needs the least of those gases is taken, whether or not it is the best. These energies put the crystal 273 meV per atom above its competing phases of other formulas, so it is taken as level with them, which narrows the chemical potentials' range or fixes them.", "At a charge of +1 the defect can capture an electron from the conduction-band bottom, which frees 2.45 eV. The atoms then move, by 2.7 amu^½ Å in mass-weighted distance, and give 0.81 eV to phonons, so the emission peaks at 1.64 eV. Of that relaxation, 0.07 eV is the correction for the cell's size, mostly for the ions' polarisation beyond it. The motion and its forces are only those within the cell. By the forces that set off that motion, the phonons' mean energy is 75 meV, and so the Huang–Rhys factor is 11. That makes the band 0.58 eV wide at half its height in the cold, and 0.61 eV at 300 K. The two states' parabolas cross 0.84 eV up, which is the classical barrier to capture without light. Any error in HSE06's gap passes into these energies. Stiff modes rule the phonons' mean energy, so the Huang–Rhys factor is a lower bound. In our tests in GaN, this method's emission peaks were 0.15 to 0.9 eV too low.", "No growth is in equilibrium with so unstable a crystal. Its own atoms' chemical potentials are on average 0.27 eV higher than those that are used, and one element's may be many times that, which would shift the formation energies, but not the levels. The supercell's shape and volume were held, and the strain around this Cl reaches its images, so the formation energies may be too high or too low.", "The remaining notes are on the crystal's structure and ground state.", "Its volume ends 5% smaller than in the measured structure from which it began. The calculation leaves out thermal and zero-point expansion."]}, "run_times": {"this_property": ["Our DFT code, r²SCAN single point, 2 runs (76 atoms): 13 s (18 k-points) and 30 s (60 k-points) on 16 vCPUs (Intel Xeon).", "Our DFT code, r²SCAN single point with band energies, 3 runs (76 atoms): from 33 s (18 k-points, bands at 30 k-points) to 82 s (18 k-points, bands at 96 k-points) on 16 vCPUs (Intel Xeon), summing to 2.5 min.", "Our DFT code, HSE06 single point with band energies (76 atoms, 12 k-points, bands at 2 k-points): 4.7 min on 32 vCPUs (Intel Xeon).", "Our DFT code, r²SCAN DFPT Γ-point phonons, permittivity and Born charges with their ground state (76 atoms, 18 k-points, further k-points of its own for the field's response): 5.8 min on 16 vCPUs (Intel Xeon).", "pydefect, finite-size charge corrections, 13 runs: 2 to 4 s each on 4 vCPUs, summing to 31 s.", "Our DFT code, r²SCAN+rVV10 single point, 4 runs (152 atoms, 1 k-point): from 38 s to 3.7 min (charged cell) on 4 vCPUs (Intel Xeon), summing to 6.3 min.", "Our DFT code, r²SCAN+rVV10 single point with band energies (76 atoms, 36 k-points, bands at 4 k-points): 59 s on 16 vCPUs (Intel Xeon).", "Its runs, timed or not, include those on the perfect crystal, and any on an element, but not those behind its hull of competing phases."]}}